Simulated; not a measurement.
{"formula": "BiScSe3", "space_group": "P2_1/m", "property": "Seebeck coefficient against doping and temperature", "of": {"carriers": "holes"}, "method": {"name": "Boltzmann equation at a constant relaxation time, on r²SCAN's bands with spin–orbit coupling and without rVV10", "program": "The DFT code and BoltzTraP2 26.3.1", "known_error": "In our tests on 18 doped crystals with gaps under 1 eV in r²SCAN, it missed 76 measured coefficients by 24 μV/K in the median, and nine in ten by under 100. Our checks add no k-points between the lines that a note describes, so a value can occasionally be off by several times what they show, above all where many bands cross near an edge, as in a supercell."}, "notes": ["Each mass is that of one parabolic band with as many holes and the same conductivity or Seebeck coefficient. Those are of the holes alone, and count the undoped crystal's own among them.", "The values without an axis are for grains of all orientations side by side. In so low a symmetry the axes are the conductivity's principal ones, which are found anew at each doping and temperature.", "While one sign of carrier conducts, the coefficient depends on how the relaxation time changes with energy, and not on its length. The second set of values has scattering in proportion to the density of states, which in doped crystals missed measurements by more, nearly always falling short, and sometimes had the wrong sign.", "The highest power factor is sought among the dopings of 10¹⁷ to 10²¹ per cm³ that give the coefficient the carriers' own sign, and leave the Fermi level within 0.5 eV of the gap.", "Doping only moves the Fermi level in the static crystal's bands, which is crude at 10²¹ per cm³. Phonon drag and polarons are left out, and whether the crystal can be so doped or so heated isn't calculated.", "The remaining notes are on the crystal's structure and ground state.", "Without spin–orbit coupling, the gap in r²SCAN+rVV10 of a compound of Pb, Bi or Po can be far wider than the real one, as it is in PbTe and Bi₂Te₃.", "With spin–orbit coupling a gap in r²SCAN+rVV10 is usually too narrow, so it needn't be nearer the real one than the gap without."], "caution": "Some of these results are doubtful; see the notes after them.", "structure": {"cell": {"a": 6.723, "b": 3.975, "c": 10.41, "beta": 100.09}, "sites": [["Bi", "2e", 0.1511, 0.25, 0.1483], ["Sc", "2e", 0.2656, 0.25, 0.5148], ["Se", "2e", 0.5364, 0.25, 0.3467], ["Se", "2e", 0.7367, 0.25, 1.0144], ["Se", "2e", 0.9466, 0.25, 0.6388]], "relaxed_in": "r²SCAN+rVV10", "starting_structure": "a calculated one from the Alexandria database"}, "values": {"net_doping_per_cm3": [1e+18, 1e+19, 1e+20, 1e+21], "seebeck_coefficient_microvolt_per_K": {"300 K": [483, 286, 100, 31], "600 K": [530, 358, 168, 60], "900 K": [113, 371, 223, 91]}, "seebeck_coefficient_with_scattering_by_density_of_states_microvolt_per_K": {"300 K": [463, 266, 78, -12], "600 K": [489, 322, 124, -17], "900 K": [70, 314, 161, -1]}, "seebeck_coefficient_by_axis_microvolt_per_K": {"best conducting": {"300 K": [473, 275, 87, 33], "600 K": [514, 335, 141, 72], "900 K": [90, 343, 186, 110]}, "second": {"300 K": [512, 314, 122, 41], "600 K": [545, 388, 196, 68], "900 K": [29, 383, 252, 93]}, "third": {"300 K": [490, 295, 119, 13], "600 K": [566, 393, 207, 32], "900 K": [344, 423, 267, 61]}}, "conductivity_over_relaxation_time_1e18_per_ohm_m_s": {"300 K": [0.05, 0.5, 4.7, 25], "600 K": [0.046, 0.44, 4.1, 23], "900 K": [0.15, 0.39, 3.4, 21]}, "conductivity_over_relaxation_time_by_axis_1e18_per_ohm_m_s": {"best conducting": {"300 K": [0.1, 0.98, 8.4, 28], "600 K": [0.08, 0.77, 6.6, 26], "900 K": [0.23, 0.6, 4.9, 24]}, "second": {"300 K": [0.029, 0.3, 3.4, 27], "600 K": [0.034, 0.33, 3.4, 25], "900 K": [0.15, 0.34, 3.1, 23]}, "third": {"300 K": [0.021, 0.21, 2.1, 18], "600 K": [0.023, 0.22, 2.2, 18], "900 K": [0.079, 0.24, 2.2, 16]}}, "undoped_seebeck_coefficient_microvolt_per_K": {"300 K": -31, "600 K": -2, "900 K": 5}, "undoped_seebeck_coefficient_with_scattering_by_density_of_states_microvolt_per_K": {"300 K": -320, "600 K": -74, "900 K": -24}, "undoped_seebeck_coefficient_by_axis_microvolt_per_K": {"best conducting": {"300 K": 112, "600 K": 19, "900 K": -26}, "second": {"300 K": -469, "600 K": -166, "900 K": -85}, "third": {"300 K": 416, "600 K": 311, "900 K": 309}}, "undoped_conductivity_over_relaxation_time_1e18_per_ohm_m_s": {"300 K": 1e-05, "600 K": 0.012, "900 K": 0.15}, "undoped_conductivity_over_relaxation_time_by_axis_1e18_per_ohm_m_s": {"best conducting": {"300 K": 1.8e-05, "600 K": 0.019, "900 K": 0.23}, "second": {"300 K": 9.7e-06, "600 K": 0.012, "900 K": 0.16}, "third": {"300 K": 3.7e-06, "600 K": 0.0048, "900 K": 0.069}}, "undoped_carriers_of_each_sign_per_cm3": {"300 K": 100000000000000.0, "600 K": 1.3e+17, "900 K": 2.1e+18}, "fermi_level_below_the_valence_band_top_eV": {"300 K": [-0.09, -0.02, 0.07, 0.32], "600 K": [-0.22, -0.1, 0.04, 0.3], "900 K": [-0.31, -0.2, -0.01, 0.27]}, "conductivity_mass_in_electron_masses": {"300 K": [0.56, 0.57, 0.61, 1.1], "600 K": [0.64, 0.64, 0.69, 1.2], "900 K": [0.77, 0.78, 0.83, 1.3]}, "seebeck_mass_in_electron_masses": {"300 K": [0.92, 0.91, 0.78, 1.0], "600 K": [0.81, 0.81, 0.78, 1.0], "900 K": [0.84, 0.84, 0.85, 1.1]}, "highest_power_factor_over_relaxation_time_1e10_W_per_m_K2_s": {"300 K": 5.6, "600 K": 12, "900 K": 19}, "doping_at_that_power_factor_per_cm3": {"300 K": 4e+19, "600 K": 1e+20, "900 K": 3e+20}, "seebeck_coefficient_at_that_power_factor_microvolt_per_K": {"300 K": 167, "600 K": 163, "900 K": 148}, "gap_of_these_bands_eV": 0.63}, "ground_state": {"method": "r²SCAN+rVV10", "program": "dft", "energy_above_hull_meV_per_atom": 35, "magnetic_order": "none"}, "notes_on_the_results": {"notes": ["The undoped crystal's own electrons and holes change the coefficient by 10 μV/K or more up to 10¹⁸ per cm³ at 600 K and up to 10¹⁹ at 900 K, and the second set's often at heavier doping and lower temperature too. Those values hang on the gap, and on giving electrons and holes the same relaxation time. r²SCAN usually makes a gap too narrow. HSE06 gives these bands a gap of 0.84 eV.", "The bands have a gap of 0.63 eV, against a gap of 1.18 eV without spin–orbit coupling.", "Within 0.3 eV of their top, the valence bands have maxima at a point near k = (0.12, 0, 0.44) (2 valleys), at Γ (one valley, 0.20 eV lower) and at the zone-boundary point k = (0, 0, 0.5) (one valley, 0.25 eV lower). Here k is in the reciprocal axes of the conventional cell. Valleys with a barrier of under 15 meV between them count as one. Where two bands cross, the interpolation can make the crossing look like a valley.", "The sums count the calculated bands' states within 1.2 eV of the band edges, with BoltzTraP2's limit on the Fermi function's argument (fd._FD_XMAX) set to 60. For the second set, our script finds the mean squared velocity at each energy in bins of 0.005 meV, on up to eight randomly shifted k-meshes.", "BoltzTraP2 interpolated the bands from 805 k-points that symmetry leaves distinct, and misses further points near the edges by about 1 meV. The crystal's lattice planes lie up to 10.2 Å apart, so each k-point near a band edge was put on a line of 12 across the zone, at right angles to those planes. As a check, the sums were repeated with lines of half as many, and with a Fourier series that is smoother from one line to the next, each time with other random shifts. That changes the given tables of Seebeck coefficients and conductivities by 2% or less, with a coefficient's size taken as at least 86 μV/K and at most 500.", "The undoped values hang on the gap, and the coefficient above all on the assumption that electrons and holes have the same relaxation time. At 900 K the two sets disagree even in its sign, so the bands alone don't settle it. At 300 K they hold only for a perfect crystal, since a real one's defects can outnumber so few carriers."]}, "run_times": {"this_property": ["r²SCAN single point, 2 runs (10 atoms): 5 s (36 k-points) and 10 s (150 k-points) on 4 vCPUs (AMD EPYC 9R45).", "r²SCAN single point with band energies, 4 runs (10 atoms, 36 k-points): from 10 s (bands at 25 k-points) to 14 s (bands at 84 k-points) on 4 vCPUs, summing to 49 s.", "r²SCAN+SOC single point with band energies, 6 runs (10 atoms, 36 k-points): from 20 s (bands at 48 k-points) to 3.7 min (bands at 168 k-points) on 16 vCPUs, summing to 8.2 min.", "BoltzTraP2, band interpolation and Boltzmann transport, 3 runs (10 atoms, 8 bands): from 6 s (688 irreducible k-points) to 8 s (805 irreducible k-points) on 4 vCPUs (AMD EPYC), summing to 20 s.", "BoltzTraP2, band interpolation and search for valleys (10 atoms, 8 bands, 308 irreducible k-points): 4 s on 4 vCPUs (AMD EPYC).", "Together these used 2.3 vCPU-hours."]}}